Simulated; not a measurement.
{"formula": "Rb2PuCl6", "space_group": "P6_3mc", "property": "refractive index and optical absorption", "method": {"name": "r²SCAN+rVV10 by independent particles, moved to HSE06's gap, without excitons, local fields, phonons or spin–orbit coupling", "program": "dft", "known_error": "We have no test on magnets, and in our tests on 54 other crystals with direct gaps over 1.2 eV, it missed the refractive index measured below the gap by 3% on average."}, "notes": ["Spin–orbit coupling, which is left out, splits a partly filled f shell, and may change the gap and this spectrum markedly.", "The onsets share the error of HSE06's gap. We have no test on such magnets, and in our tests on four magnetic dioxides of actinides HSE06 missed the measured gap by 0.3 eV on average.", "The remaining notes are on the crystal's structure and ground state.", "A partly filled 5f shell has several states in r²SCAN, and a calculation can end in one that is up to 0.1 eV per atom above the lowest, with another gap and another ranking of the magnetic orders.", "r²SCAN puts the filled 5f levels of plutonium too high and the empty ones too low, so the real gap may be much wider than r²SCAN's, as it was by 1.5 to 2 eV in our tests of three dioxides.", "r²SCAN+rVV10 can choose the wrong magnetic order, or give one to a crystal that really has none."], "caution": "Some of these results are doubtful; see the notes after them.", "structure": {"cell": {"a": 7.292, "c": 11.59}, "sites": [["Rb", "2a", 0, 0, 0], ["Rb", "2b", "1/3", "2/3", 0.2487], ["Pu", "2b", "1/3", "2/3", 0.8659], ["Cl", "6c", 0.1592, 0.8408, 0.748], ["Cl", "6c", 0.5001, 0.4999, 0.9958]], "relaxed_in": "r²SCAN+rVV10", "starting_structure": "a calculated one from the Materials Project"}, "values": {"refractive_index_at_long_wavelengths": 1.76, "electronic_permittivity": 3.09, "refractive_index_at_589_nm": 1.8, "refractive_index_at_589_nm_by_polarisation": {"across c": 1.81, "along c": 1.77}, "birefringence_at_long_wavelengths": 0.037, "birefringence_at_589_nm": 0.046, "abbe_number": 20, "onset_of_direct_absorption_at_1_per_μm_eV": 2.88, "onset_above_band_gap_eV": 0.1, "onset_of_direct_absorption_at_10_per_μm_eV": 4.96, "direct_absorption_at_589_nm_per_μm": 0, "efficiency_of_an_ideal_solar_cell_0.5_μm_thick_by_direct_absorption_percent": 4.8}, "ground_state": {"method": "r²SCAN+rVV10", "program": "dft", "energy_above_hull_meV_per_atom": 0, "magnetic_order": "ferromagnetic", "kind_of_order_is_decided_in_this_method": false}, "notes_on_the_results": {"notes": ["Every transition is moved up by 1.56 eV, which makes the least direct gap 2.78 eV, as in HSE06. That is also its band gap.", "The transition across r²SCAN+rVV10's least direct gap, at M, is forbidden or nearly so: its Kane energy 2|p|²/m is under 0.01 eV. No transition at that point up to 3.0 eV higher has a mean Kane energy of 1 eV.", "Some polarisation reaches 1 per μm at 2.87 eV, and at 3.10 eV all of them do, a spread of 0.23 eV. By axis, it is first reached at 2.87 eV across c and 3.10 eV along c. In between, the strongest absorption falls back to 0.51 per μm, at 3.01 eV.", "Up to 10 eV, the mean ε₂, smoothed, has peaks of 1.7 at 5.9 eV, 1.7 at 6.6 eV, 2.1 at 7.2 eV and 2.6 at 8.7 eV.", "Sunlight (AM1.5G) offers 3.2 mA/cm² above the band gap of 2.78 eV, of which a film 500 nm thick on a mirror, with no reflection at its front, absorbs 2.1. With only the radiative loss of a perfect absorber with that gap, a film's efficiency would be 4.8%. That is as uncertain as the absorption near the edge.", "The shift exceeds the gap that it corrects, so the strength of the absorption near the edge is uncertain. Where that absorption is strong, the index is uncertain too, even at long wavelengths. In a magnet one shift for all transitions is crude, and those within an ion's own shell, which colour many such crystals, are missing. Its magnetic order, with its orbitals, has less symmetry than the given structure, and so adds to any difference between polarisations. Domains, or warmth, would average that part out. With Pu, spin–orbit coupling could lower the edge by anything from almost nothing to about 1.2 eV, depending on which states form it. If p, d or f levels of Pu form a band edge, spin–orbit coupling mixes them, which can brighten a weak or forbidden transition, though not one that parity forbids, and can shrink the spread between polarisations. r²SCAN+rVV10 misplaces the f levels of Pu, so the transitions from or to them are unreliable.", "The order of its spins splits polarisations that the given structure makes alike, so the spread of the onsets is unsure, and the birefringence may owe something to that order.", "The remaining notes are on the crystal's structure and ground state.", "The ground state's moments on plutonium are the spins alone, without the orbital moments that spin–orbit coupling brings. The real moments on plutonium, and their order, may be quite different, or they may vanish.", "The magnetic order is undecided, since the lowest states are too close to rank with confidence.", "A distortion to a lower symmetry strains the crystal by up to 0.7% and shifts atoms by up to 0.02 Å, which is averaged out in the structure that is given."]}, "run_times": {"this_property": ["HSE06 single point with band energies (18 atoms, 18 k-points, bands at 4 k-points, spin-polarised): 16 min on 16 vCPUs (AMD EPYC).", "HSE06 single point with band energies (18 atoms, 18 k-points, bands at 4 k-points, spin-polarised): 8.6 min on 32 vCPUs (AMD EPYC).", "PBEsol+U single point, 2 runs (18 atoms, 8 k-points, spin-polarised): 29 to 34 s each on 4 vCPUs (AMD EPYC).", "PBEsol+U search for the lowest filling of the orbitals (18 atoms, 8 k-points, spin-polarised, light settings): 4.2 min on 4 vCPUs (AMD EPYC).", "r²SCAN+rVV10 single point with independent-particle optics, 2 runs (18 atoms, 96 k-points, spin-polarised): 1.9 min (1 k-point for the optics, 53 empty bands) and 14 min (118 empty bands) on 16 vCPUs (AMD EPYC).", "Together these used 14 vCPU-hours."]}}